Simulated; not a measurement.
{"material": "amorphous SiO₂/largely crystalline HfO₂ with an oxide layer of 50% Al and 50% Ge", "family": "dipole layers between amorphous silica and largely crystalline hafnia", "design": {"dopant": "Ge", "codopant": "Al", "share": 50}, "added_cations_1e14_per_cm2": {"Al": 3.63, "Ge": 3.63}, "method": "Learned potentials made this structure. NEP89 quenched the two films, and PET-MAD relaxed them, and then, with every mass set to 25 u, melted the middle of the stack at 5000 K, held it at 3200 K for 4.5 ps, cooled it to 1400 K in 9 ps and then to 100 K, and relaxed it. r²SCAN at 500 eV (PAW, Γ point, dipole correction) then relaxed it for up to 12 steps, towards 0.12 eV/Å. Atoms tagged 0 stayed where the potentials put them, and those tagged 2 moved as one body. The undoped stacks' and crystalline oxides' values were calculated beforehand in the DFT code, with the same PAW files. A threshold shift is the vacuum step of a blank, which is the same stack with a layer of HfO₂, less this stack's.", "check_against_measurements": "This method missed its check: for six elements, differences between mean shifts were 0.32 V off, where 0.25 was allowed and predicting no change gives 0.44. That supports a large change's direction, and not its size. The other quantities are unchecked. Measured with Al alone, in other stacks: +40 mV for each 10¹⁴/cm² (Suarez-Segovia et al., IEEE Electron Device Letters), and +0.12 V for 0.56 nm of its oxide (Zheng et al., IEEE Transactions on Electron Devices, 2022). No measured shift was compared for Ge.", "limits": "There is no silicon channel, gate metal or fixed charge, and the layer was put at the interface by hand. The potentials have no explicit long-range electrostatics. PET-MAD's energies favour large dipoles more than r²SCAN's do, so it probably exaggerates differences between layers. The slab's free faces can set its gap. The melt's height is fixed by an assumed volume for each oxide, which the added thickness mostly repeats.", "note": "This is one small glass. Its step scatters from glass to glass by 0.6 to 1.2 V, depending on the layer, so only the mean of many is a prediction. A state's shares are as the DFT code divides it among the atoms, and another division would give other shares.", "zero_of_the_shifts": "The blank only adds HfO₂ to HfO₂, which should shift nothing, yet its vacuum step lies 0.26 ± 0.05 V from that of the stack with no layer, for an unknown cause. So the zero of these shifts is unsure by about that much, and those from the blank were mostly more negative than the measured ones.", "threshold_shift_of_all_cells_V": {"mean": 0.237, "standard_error": 0.084, "cells": 124, "mean_from_the_stack_with_no_layer": 0.502}, "r2SCAN": {"vacuum_step_hafnia_less_silica_eV": -2.23, "slab_gap_eV": 4.045, "highest_filled_state_shares": {"O": 0.95, "Si": 0.01, "Hf": 0.03, "Ge": 0.0, "Al": 0.0}, "lowest_empty_state_shares": {"O": 0.59, "Si": 0.05, "Hf": 0.07, "Ge": 0.27, "Al": 0.02}, "threshold_shift_V": 1.254, "largest_force_left_eV_per_angstrom": 0.692, "dopants": {"Al": {"effective_coordination_number": 4.3, "oxygen_bond_angstrom": 1.808, "share_of_its_oxygens_on_Si": 0.38, "share_of_its_oxygens_on_Hf": 0.56}, "Ge": {"effective_coordination_number": 4.19, "oxygen_bond_angstrom": 1.796, "share_of_its_oxygens_on_Si": 0.47, "share_of_its_oxygens_on_Hf": 0.47}}, "Si_O_Si_bridges": 40, "oxygens_on_one_Si": 16, "O_O_bonds": 0}, "structure_from_the_learned_potentials": {"cell_angstrom": [10.5, 10.5, 29.0], "elements": "O O O O O O Si O Si Si Si O O O O O Si Si Si O O O O O O Si Si Si O O O Si O O O O Si O O O O Si O O O O Si Si O O Si Si O O Si O O O O O Si Si Si Si O O O Si O O O Si O O Hf O O Hf O Hf O O O Hf O Hf O O O O Hf O Hf Hf Hf Hf O O O O O O Hf O O O Hf O Hf O O O O Hf O O Hf Hf O O O Hf O O Hf O Hf O O O Hf Hf O O O Hf Hf O O O O Hf O O Ge O O Al O Ge O Ge O O Al O Ge O Al O O O O Al O O", "tags": "1011100110110100010100100110001000010111100100001000111100111110010101012111221222212211122121112112112221111211222212122112211221112212211122211111111111111111111111", "positions_angstrom": [[7.985, 2.693, 9.822], [5.072, 6.774, 6.542], [4.446, 7.205, 9.706], [7.886, 4.299, 11.78], [2.923, 9.745, 14.524], [7.881, 7.636, 6.205], [1.552, 8.604, 6.548], [6.34, 7.866, 11.228], [3.256, 6.046, 9.73], [4.148, 9.952, 6.38], [6.136, 8.404, 15.701], [1.609, 6.33, 9.752], [2.979, 3.093, 6.45], [3.11, 10.335, 18.109], [3.766, 5.393, 8.272], [9.77, 1.144, 8.637], [4.413, 2.364, 6.681], [5.672, 8.694, 12.42], [8.202, 1.289, 9.041], [3.634, 5.31, 11.138], [1.189, 4.68, 8.031], [5.832, 3.13, 6.373], [4.241, 0.672, 12.792], [2.469, 7.542, 7.412], [9.342, 5.638, 5.484], [0.497, 9.635, 11.655], [4.511, 1.645, 11.512], [9.357, 4.074, 5.931], [6.7, 7.83, 8.397], [0.802, 9.751, 7.411], [9.477, 9.753, 12.104], [0.252, 5.694, 8.892], [4.373, 0.968, 5.833], [9.897, 6.681, 7.892], [2.63, 5.498, 5.949], [7.017, 5.838, 9.9], [3.447, 0.871, 8.834], [6.939, 7.092, 16.087], [0.699, 9.861, 10.05], [5.93, 2.348, 11.362], [8.937, 6.759, 11.525], [7.42, 2.819, 6.653], [1.883, 1.278, 8.651], [5.101, 4.449, 13.287], [0.444, 3.66, 5.843], [4.423, 2.023, 8.269], [1.805, 4.212, 6.575], [0.62, 0.262, 8.65], [6.9, 9.783, 15.495], [3.784, 10.035, 7.973], [9.432, 7.019, 6.352], [6.34, 7.835, 6.819], [6.581, 9.956, 12.598], [9.675, 5.014, 9.864], [6.085, 7.174, 9.768], [2.542, 4.482, 13.466], [8.34, 2.939, 5.245], [7.462, 1.465, 7.586], [4.012, 8.484, 12.255], [3.958, 0.679, 10.342], [5.82, 3.977, 14.692], [8.366, 5.46, 10.746], [3.722, 4.302, 12.405], [3.541, 6.37, 6.997], [8.438, 3.956, 7.329], [7.717, 0.101, 9.995], [2.795, 9.296, 5.675], [7.526, 2.762, 11.379], [5.598, 9.187, 6.255], [6.387, 7.514, 18.97], [0.24, 7.899, 5.808], [2.745, 0.568, 13.378], [7.788, 3.124, 21.737], [9.329, 6.804, 18.309], [2.472, 6.624, 19.581], [0.835, 8.146, 12.333], [7.787, 10.126, 21.738], [3.949, 1.371, 22.234], [1.083, 1.633, 19.387], [1.284, 6.62, 23.329], [7.832, 1.373, 23.694], [10.316, 6.622, 21.935], [10.315, 3.122, 21.937], [7.886, 3.169, 19.438], [2.579, 4.87, 23.705], [1.284, 3.12, 23.33], [9.19, 5.201, 16.236], [6.974, 3.015, 17.41], [8.971, 1.374, 19.989], [7.831, 4.872, 23.692], [6.538, 3.119, 23.324], [0.203, 9.868, 18.44], [9.201, 4.871, 22.222], [2.398, 3.165, 19.705], [10.06, 1.278, 17.806], [4.816, 1.158, 18.656], [0.138, 1.37, 23.75], [1.214, 7.07, 18.018], [2.694, 6.982, 14.736], [5.392, 1.369, 23.755], [1.185, 8.292, 20.153], [8.942, 4.804, 20.163], [1.284, 10.119, 23.33], [0.137, 4.872, 23.751], [2.538, 6.624, 21.748], [6.595, 4.849, 19.16], [0.183, 5.345, 17.612], [1.284, 4.768, 19.241], [6.977, 1.18, 16.011], [10.314, 10.12, 21.939], [8.856, 1.969, 15.898], [4.028, 6.525, 18.156], [5.062, 10.12, 21.942], [6.538, 6.619, 23.323], [2.579, 1.374, 23.706], [5.391, 8.369, 23.755], [4.966, 4.727, 17.961], [9.202, 1.371, 22.222], [8.179, 0.291, 17.746], [2.536, 3.125, 21.747], [7.789, 6.624, 21.737], [7.866, 6.498, 19.638], [5.711, 9.861, 18.915], [2.579, 8.373, 23.704], [3.951, 8.37, 22.232], [8.839, 8.512, 20.036], [7.629, 10.292, 19.583], [5.391, 4.87, 23.755], [7.83, 8.372, 23.692], [8.77, 7.425, 14.159], [1.894, 10.213, 19.68], [2.91, 0.633, 16.176], [0.137, 8.369, 23.752], [5.062, 3.12, 21.942], [3.69, 4.877, 20.122], [6.538, 10.119, 23.324], [9.202, 8.37, 22.222], [9.496, 3.348, 18.006], [1.182, 1.302, 16.714], [3.743, 8.344, 19.9], [5.063, 6.619, 21.94], [3.949, 4.87, 22.234], [2.536, 10.126, 21.748], [3.522, 1.318, 20.189], [3.533, 8.185, 13.907], [1.442, 4.941, 16.123], [6.453, 1.632, 19.71], [8.391, 3.615, 16.365], [0.228, 5.777, 13.626], [9.935, 7.177, 12.89], [4.84, 8.574, 16.696], [1.683, 5.513, 14.519], [5.389, 8.119, 14.145], [4.866, 1.09, 16.646], [7.998, 0.063, 11.747], [1.566, 0.158, 12.387], [4.892, 8.224, 18.472], [2.556, 1.678, 14.496], [10.394, 8.169, 18.899], [8.253, 1.7, 12.303], [3.462, 2.851, 11.745], [3.846, 3.058, 18.258], [6.124, 2.392, 14.695], [8.134, 6.182, 15.201], [4.995, 4.537, 15.998], [7.342, 4.588, 14.88]]}, "structure_after_r2SCAN": {"cell_angstrom": [10.5, 10.5, 29.0], "elements": "O O O O O O Si O Si Si Si O O O O O Si Si Si O O O O O O Si Si Si O O O Si O O O O Si O O O O Si O O O O Si Si O O Si Si O O Si O O O O O Si Si Si Si O O O Si O O O Si O O Hf O O Hf O Hf O O O Hf O Hf O O O O Hf O Hf Hf Hf Hf O O O O O O Hf O O O Hf O Hf O O O O Hf O O Hf Hf O O O Hf O O Hf O Hf O O O Hf Hf O O O Hf Hf O O O O Hf O O Ge O O Al O Ge O Ge O O Al O Ge O Al O O O O Al O O", "tags": "1011100110110100010100100110001000010111100100001000111100111110010101012111221222212211122121112112112221111211222212122112211221112212211122211111111111111111111111", "positions_angstrom": [[7.918, 2.666, 9.838], [5.072, 6.774, 6.542], [4.388, 7.254, 9.613], [7.929, 4.323, 11.781], [2.46, 9.924, 14.219], [7.881, 7.636, 6.205], [1.552, 8.604, 6.548], [6.113, 7.89, 11.261], [3.192, 6.118, 9.667], [4.148, 9.952, 6.38], [5.498, 8.88, 15.375], [1.554, 6.429, 9.685], [2.979, 3.093, 6.45], [2.713, 10.709, 18.046], [3.766, 5.393, 8.272], [9.77, 1.144, 8.637], [4.413, 2.364, 6.681], [5.292, 8.868, 12.261], [8.202, 1.289, 9.041], [3.434, 5.397, 11.088], [1.189, 4.68, 8.031], [5.832, 3.13, 6.373], [4.049, 0.812, 12.789], [2.469, 7.542, 7.412], [9.342, 5.638, 5.484], [0.479, 9.856, 11.642], [4.449, 1.777, 11.534], [9.357, 4.074, 5.931], [6.7, 7.83, 8.397], [0.802, 9.751, 7.411], [9.41, 9.55, 12.127], [0.252, 5.694, 8.892], [4.373, 0.968, 5.833], [9.897, 6.681, 7.892], [2.63, 5.498, 5.949], [6.952, 5.869, 9.956], [3.447, 0.871, 8.834], [6.324, 7.599, 15.861], [0.628, 9.883, 10.054], [5.873, 2.498, 11.467], [8.862, 6.936, 11.395], [7.42, 2.819, 6.653], [1.883, 1.278, 8.651], [4.54, 4.837, 13.357], [0.444, 3.66, 5.843], [4.423, 2.023, 8.269], [1.805, 4.212, 6.575], [0.62, 0.262, 8.65], [6.331, 10.243, 15.24], [3.784, 10.035, 7.973], [9.432, 7.019, 6.352], [6.34, 7.835, 6.819], [6.29, 10.102, 12.321], [9.663, 5.058, 9.891], [6.022, 7.208, 9.775], [1.892, 4.535, 13.192], [8.34, 2.939, 5.245], [7.462, 1.465, 7.586], [3.662, 8.735, 11.822], [3.966, 0.774, 10.35], [5.339, 4.42, 14.712], [8.346, 5.526, 10.748], [3.308, 4.437, 12.378], [3.541, 6.37, 6.997], [8.438, 3.956, 7.329], [7.792, 0.039, 9.953], [2.795, 9.296, 5.675], [7.499, 2.792, 11.404], [5.598, 9.187, 6.255], [5.687, 7.771, 18.585], [0.24, 7.899, 5.808], [2.52, 0.882, 13.291], [7.224, 3.697, 21.526], [8.753, 7.333, 18.102], [1.881, 7.218, 19.376], [0.981, 8.463, 12.44], [7.223, 10.698, 21.526], [3.385, 1.943, 22.023], [0.658, 2.214, 18.92], [0.72, 7.192, 23.118], [7.268, 1.945, 23.483], [9.752, 7.194, 21.724], [9.751, 3.694, 21.726], [7.479, 3.671, 19.15], [2.015, 5.443, 23.494], [0.72, 3.692, 23.118], [8.7, 5.733, 16.035], [6.703, 3.398, 17.206], [8.495, 1.945, 19.843], [7.267, 5.444, 23.481], [5.975, 3.692, 23.113], [-0.391, 10.422, 18.357], [8.637, 5.443, 22.01], [1.906, 3.724, 19.473], [9.724, 1.723, 17.341], [4.34, 1.696, 18.515], [-0.426, 1.943, 23.539], [0.619, 7.653, 17.796], [2.553, 7.056, 14.318], [4.828, 1.942, 23.544], [0.623, 8.843, 19.953], [8.432, 5.362, 19.92], [0.721, 10.692, 23.119], [-0.427, 5.444, 23.54], [1.974, 7.196, 21.537], [6.104, 5.276, 18.966], [-0.326, 5.869, 17.4], [0.792, 5.348, 19.053], [6.58, 1.599, 15.862], [9.75, 10.692, 21.727], [8.497, 2.427, 15.613], [3.313, 7.19, 17.883], [4.498, 10.692, 21.731], [5.974, 7.191, 23.112], [2.015, 1.946, 23.495], [4.827, 8.941, 23.544], [4.386, 5.444, 17.955], [8.638, 1.943, 22.011], [7.78, 0.785, 17.503], [1.972, 3.697, 21.535], [7.225, 7.196, 21.526], [7.283, 7.013, 19.409], [5.294, 10.326, 18.764], [2.015, 8.945, 23.492], [3.387, 8.942, 22.021], [8.24, 9.026, 19.821], [7.219, 10.876, 19.362], [4.827, 5.442, 23.544], [7.267, 8.944, 23.48], [8.303, 7.879, 13.995], [1.342, 10.768, 19.492], [2.672, 0.572, 16.006], [-0.427, 8.941, 23.54], [4.498, 3.692, 21.731], [3.202, 5.493, 19.876], [5.974, 10.691, 23.113], [8.638, 8.942, 22.01], [9.168, 3.845, 17.711], [0.792, 1.134, 16.341], [3.244, 8.864, 19.78], [4.499, 7.192, 21.729], [3.385, 5.442, 22.022], [1.972, 10.699, 21.536], [2.963, 1.873, 19.993], [2.743, 8.403, 13.278], [0.996, 5.349, 15.977], [6.004, 2.149, 19.478], [8.007, 4.079, 16.114], [-0.148, 6.312, 13.59], [9.558, 7.679, 12.807], [4.207, 9.21, 16.417], [1.327, 5.757, 14.32], [4.853, 8.5, 13.859], [4.467, 1.466, 16.554], [7.859, 0.004, 11.7], [1.291, 0.618, 12.256], [4.313, 8.823, 18.262], [2.456, 1.902, 14.498], [9.819, 8.697, 18.688], [8.213, 1.63, 12.247], [3.328, 2.942, 11.739], [3.438, 3.615, 18.149], [5.681, 2.844, 14.629], [7.573, 6.69, 15.054], [4.585, 5.007, 16.037], [6.859, 5.054, 14.752]]}, "run_times": ["melt and quench of 2 cells with the learned potential PET-MAD, 64 runs (166 atoms): 2,075 to 5,449 s each on 4 vCPUs (AMD EPYC, Intel Xeon).", "r²SCAN relaxation, 128 runs (166 atoms): 101 to 726 s each on 16 vCPUs (AMD EPYC, Intel Xeon).", "HSE06 single point, 4 runs (166 atoms): 355 to 490 s each on 16 vCPUs (AMD EPYC)."]}